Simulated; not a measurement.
{"formula": "Am2ON", "space_group": "R-3m", "property": "Bader charges", "method": {"name": "r²SCAN, with Bader's analysis of the density", "program": "our DFT code", "known_error": "In our tests on over 100 crystals, our DFT code's and VASP's mean charges of an element differed by 0.01 e in the median, and by about 0.3 e at most, in perchlorates, where our DFT code's match a calculation with all the electrons."}, "notes": ["A Bader charge is not an oxidation state: in a salt it's usually smaller, and in an alloy it also counts how the atoms share the space.", "Our own script averages the atoms' charges, and gives any maximum of the density on a bond between two like atoms of a non-metal or metalloid to those atoms.", "Electrons between the atoms, as in an electride, count as an atom's unless the density has a maximum there.", "The values leave out spin–orbit coupling.", "The remaining notes are on the crystal's structure and ground state.", "Nearly all the compounds of Am from which the hull is built are copies of like elements' compounds, so a missing competing phase is likelier than usual.", "A partly filled 5f shell has several states in r²SCAN, and a calculation can end in one that is up to 0.1 eV per atom above the lowest, with another gap and another ranking of the magnetic orders. In our tests, r²SCAN's volumes for metals with moments on americium ran from 4 to 15% too large. In our tests against measurement, r²SCAN bound trivalent americium too weakly, by about 0.8 eV for each Am atom, and tetravalent by 0.4. So it can make americium divalent where it really isn't.", "The ground state's moments on americium are the spins alone, without the orbital moments that spin–orbit coupling brings. In trivalent americium, the usual kind, the orbital moment cancels the spin, so americium may really have no moment.", "DFT can miss strong correlation in the 5f bands of americium, so the real states at the Fermi level may be quite different.", "r²SCAN can give a metal moments that are too large, or that the real one lacks, and can choose the wrong order."], "caution": "The crystal's structure or ground state is in some doubt; see the notes after the results.", "structure": {"cell": {"a": 3.557, "c": 17.472}, "sites": [["Am", "6c", 0, 0, 0.2484], ["O", "3a", 0, 0, 0], ["N", "3b", 0, 0, 0.5]], "relaxed_in": "r²SCAN", "starting_structure": "a guess, made by putting other elements into another crystal's structure, with its cell estimated from like compounds, by learned potentials and a fit to DFT's volumes"}, "values": {"mean_charges_e": {"Am": 1.54, "O": -1.38, "N": -1.7}, "mean_basin_volumes_Å3": {"Am": 18.9, "O": 12.4, "N": 13.6}}, "ground_state": {"method": "r²SCAN", "program": "our DFT code", "energy_above_hull_meV_per_atom": 0, "magnetic_order": "ferromagnetic"}, "notes_on_the_results": {"notes": ["The remaining notes are on the crystal's structure and ground state.", "Spin–orbit coupling takes the ground state's density of states at the Fermi level from 0.62 to 1.12 per eV per atom. So large a change may come from a sharp peak, and is then unreliable."]}, "run_times": {"this_property": ["Our DFT code, r²SCAN single point with Bader charges (4 atoms, 4,000 k-points, spin-polarised): 49 s on 16 vCPUs (Intel Xeon)."]}}